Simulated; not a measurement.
{"formula": "Mn8O21", "space_group": "P-1", "property": "magnetic ground state among collinear orders", "method": {"name": "r²SCAN+U (U = 1.7 eV on Mn)", "program": "dft", "known_error": "On oxides and halides with a U in our tests, it told rightly whether a magnet has a net moment or is an antiferromagnet in 158 of 184, missed measured ordered moments by 0.3 μB on average, and gave an order to 10 of 11 that really have none. Its competing phases and elements may have used any of our builds. Put on one zero, their energies agreed within 0.13 meV per atom in nine of ten, but about one magnetic run in fifty ended in another state."}, "notes": ["The moments are spins alone, and a site's is that within a sphere whose radius is about 0.4 of its atom's shortest bond.", "A label such as Mn1 counts that element's sites, in the structure's order.", "In our tests on oxides, the gap in r²SCAN with a U missed measured ones by 0.5 eV on average, and was about as often too wide as too narrow."], "caution": "Some of these results are doubtful; see the notes after them.", "structure": {"cell": {"a": 5.181, "b": 6.41, "c": 12.038, "alpha": 74.06, "beta": 86.98, "gamma": 79.98}, "sites": [["Mn", "2i", 0.2105, 0.6357, 0.7416], ["Mn", "2i", 0.1859, 0.7708, 0.3849], ["Mn", "2i", 0.226, 0.8005, 0.9623], ["Mn", "2i", 0.3176, 0.2186, 0.4393], ["O", "1a", 0, 0, 0], ["O", "2i", -0.0113, 0.2654, 0.377], ["O", "2i", 0.0748, 0.7807, 0.8403], ["O", "2i", 0.1267, 0.1628, 0.5921], ["O", "2i", 0.2418, 0.3808, 0.7921], ["O", "2i", 0.2588, 0.8215, 0.2551], ["O", "2i", 0.2465, 0.5765, 0.0574], ["O", "2i", 0.2894, 0.5051, 0.4498], ["O", "2i", 0.3693, 0.8987, 0.4565], ["O", "2i", 0.5024, 0.7317, 0.6981], ["O", "2i", 0.4918, 0.8815, 0.9231]], "relaxed_in": "r²SCAN+U (U = 1.7 eV on Mn)", "starting_structure": "a guess, made by putting other elements into another crystal's structure, and relaxing or resizing it with learned potentials"}, "values": {"magnetic_order": "antiferromagnetic", "kind_of_order_is_decided_in_this_method": true, "net_moment_μB_per_formula_unit": 0.0, "site_moments_μB": {"Mn1": [1.47, -1.47], "Mn2": [0.84, -0.84], "Mn3": [0.83, -0.83], "Mn4": [2.77, -2.77], "O4": [0.12, -0.12], "O5": [0.08, -0.08], "O6": [0.08, -0.08], "O7": [0.07, -0.07], "O8": [0.11, -0.11], "O9": [0.06, -0.06], "O10": [0.03, -0.03], "O11": [0.1, -0.1]}, "list_of_orders": [{"order": "the ground state's order (spins opposed in none of the Mn1–Mn3 pairs at 3.14 Å, none of the Mn2–Mn4 pairs at 3.32 Å, all at 3.36 Å, none at 3.43 Å and all of the Mn3–Mn3 pairs at 3.46 Å)", "energy_meV_per_magnetic_atom": -18.2}, {"order": "spins opposed in none of the Mn1–Mn3 pairs at 3.14 Å, none of the Mn2–Mn4 pairs at 3.32 Å, none at 3.36 Å, none at 3.43 Å and all of the Mn3–Mn3 pairs at 3.46 Å", "energy_meV_per_magnetic_atom": -17.3}, {"order": "spins opposed in half of the Mn1–Mn3 pairs at 3.14 Å, none of the Mn2–Mn4 pairs at 3.32 Å, none at 3.36 Å, none at 3.43 Å and all of the Mn3–Mn3 pairs at 3.46 Å", "energy_meV_per_magnetic_atom": -14.6}, {"order": "parallel spins", "energy_meV_per_magnetic_atom": 0}, {"order": "spins opposed in none of the Mn1–Mn3 pairs at 3.14 Å, all of the Mn2–Mn4 pairs at 3.32 Å, all at 3.36 Å, all at 3.43 Å and all of the Mn3–Mn3 pairs at 3.46 Å", "energy_meV_per_magnetic_atom": 10.0}]}, "ground_state": {"method": "r²SCAN+U", "program": "dft", "energy_above_hull_meV_per_atom": 421}, "notes_on_the_results": {"notes": ["By their coarse meshes of k-points, the list's energies can be several meV off.", "The crystal's relaxation moved far from the starting structure.", "Spins are parallel out to 3.30 Å, and opposed in all of the Mn2–Mn4 pairs at 3.37 Å and in none of the Mn1–Mn4 pairs at 3.42 Å. The pairs that O bridges at over 140° are Mn–O–Mn at 3.37 Å (146°), all opposed; and Mn–O–Mn at 3.43 Å (149 to 180°), 1/3 opposed.", "This is the lowest state found from 72 collinear starts. The list's distances and energies, per Mn, are from rougher runs with fewer k-points, on the structure relaxed from parallel spins. With the two compared states relaxed and with the full k-points, this state lies 25 meV per Mn below parallel spins. The list leaves out further states, from −11.6 up. In the list, the states at −17.3, −14.6 and 0 are metals.", "The electrons with a U may settle in several states, and this is the lowest that a search found in this cell."]}}